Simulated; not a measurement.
{"formula": "Zr12TiAl3", "space_group": "P4/mmm", "property": "electric field gradients and quadrupole couplings", "method": {"name": "r²SCAN", "program": "dft", "known_error": "In our tests on 74 crystals, none a known magnet or with a U, 83 quadrupole couplings lay typically 10% from the measured ones, but small ones can be far off, and in four salts with nearly degenerate d orbitals Fe's Mössbauer splittings were mostly 1.6 to 3 times too large."}, "notes": ["The gradients are for atoms at rest. Vzz is the tensor's principal value of largest size. A coupling is the size of eQVzz/h, for the isotope's tabulated quadrupole moment Q (Stone, IAEA, INDC(NDS)-0833, 2021). A site's number counts its element's sites in the structure's order."], "caution": "Some of these results are doubtful; see the notes after them.", "values": {"sites": {"Zr1": {"Vzz_1e21_V_per_m2": 3.02, "asymmetry": 0.16, "isotope": "91Zr", "quadrupole_coupling_size_MHz": 12.9, "highest_NQR_line_MHz": 3.84}, "Zr2": {"Vzz_1e21_V_per_m2": null}, "Zr3": {"Vzz_1e21_V_per_m2": null}, "Zr4": {"Vzz_1e21_V_per_m2": 2.53, "asymmetry": 0.65, "isotope": "91Zr", "quadrupole_coupling_size_MHz": 10.7, "highest_NQR_line_MHz": 3.01}, "Zr5": {"Vzz_1e21_V_per_m2": null}, "Ti": {"Vzz_1e21_V_per_m2": -1.63, "asymmetry": 0.11, "isotope": "49Ti", "quadrupole_coupling_size_MHz": 9.74, "highest_NQR_line_MHz": 2.09}, "Al1": {"Vzz_1e21_V_per_m2": 0.0}, "Al2": {"Vzz_1e21_V_per_m2": 0.3, "asymmetry": 0.02, "Vzz_axis": "along c", "isotope": "27Al", "quadrupole_coupling_size_MHz": 1.05, "highest_NQR_line_MHz": 0.316}}}, "structure": {"cell": {"a": 4.389, "c": 17.658}, "sites": [["Zr", "1a", 0, 0, 0], ["Zr", "1b", 0, 0, 0.5], ["Zr", "2g", 0, 0, 0.2537], ["Zr", "4i", 0, 0.5, 0.1274], ["Zr", "4i", 0, 0.5, 0.3766], ["Ti", "1c", 0.5, 0.5, 0], ["Al", "1d", 0.5, 0.5, 0.5], ["Al", "2h", 0.5, 0.5, 0.252]], "relaxed_in": "r²SCAN", "starting_structure": "a calculated one from the Alexandria database"}, "ground_state": {"method": "r²SCAN", "program": "dft", "energy_above_hull_meV_per_atom": 31, "magnetic_order": "antiferromagnetic"}, "notes_on_the_results": {"notes": ["In 10²¹ V/m², Vzz comes out as +0.3 (asymmetry 0.06) at Zr2, +0.35 (asymmetry 0.02) at Zr3 and −0.07 (asymmetry 0.06) at Zr5. That isn't given as a value, since it changes much with the k-points.", "By Löwdin's projections, Al2's p orbital along the axis of Vzz holds 0.86 electrons, and the two across it 0.88 each on average. These counts move charge from anions to cations, so they compare only between sites with like neighbours, and to about 0.03 electron. In our tests an imbalance of under 0.2 electron followed the gradient poorly.", "At Al1, Vzz is under 0.005 in size, and is counted as zero.", "At Zr1, Zr4 and Ti, a coarser mesh of k-points may change the gradient by up to a quarter, or by 0.04 × 10²¹ V/m² where it is small.", "The gradients are those of the magnetic state, whose order, uneven filling of the orbitals or slight distortion can give a site a gradient or an asymmetry that the structure's symmetry forbids. Where it makes a site's atoms differ, the largest is given. Vzz runs from −0.07 to −0.03 at Zr5. An NQR line leaves out the hyperfine field of that order, which would split it.", "The remaining notes are on the crystal's structure and ground state.", "Only some starts reach its moments, and DFT often gives such a metal moments that the real one lacks, so this one's may not be real."]}, "run_times": {"this_property": ["r²SCAN single point with electric field gradients, 2 runs (32 atoms, spin-polarised): 78 s (80 k-points) and 2.2 min (144 k-points) on 16 vCPUs (AMD EPYC).", "r²SCAN single point (32 atoms, 392 k-points, spin-polarised): 6.4 min on 16 vCPUs (AMD EPYC).", "Together these used 2.7 vCPU-hours."]}}